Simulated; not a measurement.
{"formula": "Y2Au3Sn2", "space_group": "R-3m", "property": "orbital make-up of the electronic states", "method": {"name": "r²SCAN, with Löwdin's projections of the states", "program": "our DFT code", "known_error": "In our tests on 61 crystals, our DFT code and VASP agreed within 0.05 eV on a centre and 1 point on a share nine times in ten, but another choice of orbitals often changes a share by 10 to 60% of itself, and typically moves a centre by 0.1 eV, or by 0.3 for an early metal's d and 0.7 for a metal's p."}, "notes": ["Our DFT code projects the states on free atoms' orbitals, made orthogonal by Löwdin's method, and our own script averages over energy, so counts and shares are approximate.", "A shell's centre is the mean energy of the middle 80% of its filled states, over all its element's atoms, and its marks are the means around their 10% and 90% points. Its count includes its share of the bonds, so a formally empty shell has one too.", "Energies are from the Fermi level, and states are counted down to −12 eV, or −17 for Y 4d, Sn 5s and Sn 5p. A shell may have gaps between its marks, so its centre is a mean and needn't be a level. Weight in a distant band can pull a mark far out, and the centre too.", "Densities of states are of both spins, and are converged to about 5%, except beside narrow peaks and in dips. Those at the Fermi level are averaged over about 0.1 eV, so beside a steep edge they take in its tail.", "The rest of the states lies in shells that aren't named, such as most elements' outer s, or in no orbital, as between the atoms. Most metals' empty p shells aren't projected on, so their neighbours' counts and shares take in part of that weight.", "The d shell of Y is wide enough to take in part of the neighbours' states, so its weight in the filled states and at the Fermi level can be too high.", "These states are calculated without spin–orbit coupling, which would split Au 5d and Sn 5p."], "structure": {"cell": {"a": 4.793, "c": 47.289}, "sites": [["Y", "3a", 0, 0, 0], ["Y", "3b", 0, 0, 0.5], ["Y", "6c", 0, 0, 0.0795], ["Au", "6c", 0, 0, 0.1442], ["Au", "6c", 0, 0, 0.3007], ["Au", "6c", 0, 0, 0.4331], ["Sn", "6c", 0, 0, 0.2106], ["Sn", "6c", 0, 0, 0.3724]], "relaxed_in": "r²SCAN", "starting_structure": "a calculated one, made by putting other elements into a structure from the Materials Project or the Crystallography Open Database and relaxing it with the learned potential PET-OMat"}, "values": {"filled_shells": {"Y 4d": {"electrons_per_atom": 2.2, "centre_eV": -2.98, "lower_mark_eV": -7.1, "upper_mark_eV": -0.4}, "Au 5d": {"electrons_per_atom": 9.6, "centre_eV": -5.2, "lower_mark_eV": -6.1, "upper_mark_eV": -4.0}, "Sn 5s": {"electrons_per_atom": 1.5, "centre_eV": -7.96, "lower_mark_eV": -9.6, "upper_mark_eV": -2.9}, "Sn 5p": {"electrons_per_atom": 3.1, "centre_eV": -3.29, "lower_mark_eV": -6.3, "upper_mark_eV": -0.8}}, "states_at_the_fermi_level_per_eV_per_atom": 0.34, "mean_states_per_eV_per_atom_in_ranges_from_the_fermi_level": {"−1.5 to 0 eV": 0.39, "−0.3 to 0 eV": 0.34, "0 to 0.3 eV": 0.35, "0 to 1.5 eV": 0.39}, "shares_at_the_fermi_level_percent": {"Y 4d": 48, "Sn 5p": 25, "Au 5d": 8, "Sn 5s": 3, "the rest": 17}, "states_at_the_fermi_level_per_eV_per_atom_of_its_element": {"Y 4d": 0.57, "Au 5d": 0.065, "Sn 5s": 0.03, "Sn 5p": 0.29}}, "ground_state": {"method": "r²SCAN", "program": "our DFT code", "energy_above_hull_meV_per_atom": 65, "magnetic_order": "none"}, "notes_on_the_results": {"notes": ["Within 1.5 eV of the Fermi level the density of states, per eV and atom and averaged over about 0.1 eV, is highest (0.60) at −1.30 eV. It stays above half of that from −2.78 to +0.47 eV, which reaches beyond those 1.5 eV. Within 1.5 eV of the Fermi level it is lowest (0.29) at +0.50 eV."]}, "run_times": {"this_property": ["Our DFT code, r²SCAN single point with density of states (14 atoms, 9×9×9 k-mesh, 16×16×16 k-mesh for the density of states): 3.0 min on 16 vCPUs (Intel Xeon)."]}}